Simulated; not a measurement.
{"formula": "Zn2Ni3O8", "space_group": "P6_3mc", "property": "Bader charges", "method": {"name": "r²SCAN+U (U = 2.4 eV on Ni), with Bader's analysis of the density", "program": "our DFT code", "known_error": "In our tests on over 100 crystals, our DFT code's and VASP's mean charges of an element differed by 0.01 e in the median, and by about 0.3 e at most, in perchlorates, where our DFT code's match a calculation with all the electrons."}, "notes": ["Sites are numbered by element in the order of the structure's list, and are given only where an element's atoms differ by 0.05 e or more.", "A Bader charge is not an oxidation state: in a salt it's usually smaller, and in an alloy it also counts how the atoms share the space.", "Our own script averages the atoms' charges, and gives any maximum of the density on a bond between two like atoms of a non-metal or metalloid to those atoms.", "The remaining notes are on the crystal's structure and ground state.", "In a compound of low-spin Fe, Co or Ni without moments, the gap in r²SCAN+U can be too wide as well as too narrow."], "caution": "The crystal's structure or ground state is in some doubt; see the notes after the results.", "values": {"mean_charges_e": {"Zn": 1.42, "Ni": 1.55, "O": -0.94}, "charges_of_unlike_sites_e": {"Zn1": 1.39, "Zn2": 1.45, "O1": -0.75, "O2": -0.96, "O3": -0.91, "O4": -1.02}, "mean_basin_volumes_Å3": {"Zn": 9.2, "Ni": 6.8, "O": 10.9}}, "structure": {"cell": {"a": 5.658, "c": 9.08}, "sites": [["Zn", "2b", "1/3", "2/3", 0], ["Zn", "2b", "1/3", "2/3", 0.384], ["Ni", "6c", 0.1647, 0.8353, 0.6728], ["O", "2a", 0, 0, 0.0706], ["O", "2b", "1/3", "2/3", 0.7782], ["O", "6c", 0.1554, 0.8446, 0.2786], ["O", "6c", 0.4813, 0.5187, 0.5554]], "relaxed_in": "r²SCAN+U (U = 2.4 eV on Ni)", "starting_structure": "a calculated one from the Alexandria database"}, "ground_state": {"method": "r²SCAN+U", "program": "our DFT code", "energy_above_hull_meV_per_atom": 104, "magnetic_order": "none"}, "notes_on_the_results": {"notes": ["The remaining notes are on the crystal's structure and ground state.", "Another structure of this formula, one from the Materials Project in space group C2/m, lies 22 meV per atom below the crystal."]}, "run_times": {"this_property": ["Our DFT code, r²SCAN+U single point with Bader charges (26 atoms, 196 k-points): 95 s on 4 vCPUs (AMD EPYC)."]}}